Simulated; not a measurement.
{"formula": "C7H8ClCuN3O2", "space_group": "P-1", "property": "Bader charges", "method": {"name": "r²SCAN+rVV10, with Bader's analysis of the density", "program": "our DFT code", "known_error": "In our tests on over 100 crystals, our DFT code's and VASP's mean charges of an element differed by 0.01 e in the median, and by about 0.3 e at most, in perchlorates, where our DFT code's match a calculation with all the electrons."}, "notes": ["Sites are numbered by element in the order of the structure's list, and are given only where an element's atoms differ by 0.05 e or more.", "A Bader charge is not an oxidation state: in a salt it's usually smaller, and in an alloy it also counts how the atoms share the space.", "Our own script averages the atoms' charges, and gives any maximum of the density on a bond between two like atoms of a non-metal or metalloid to those atoms.", "The remaining notes are on the crystal's structure and ground state.", "r²SCAN binds monovalent Cu in oxides too weakly against divalent Cu and the metal, by about 0.1 eV for each Cu atom in our test against measurement. So it makes Cu₂O unstable against CuO and Cu, though the real one is stable. r²SCAN binds monovalent Cu in halides too weakly against divalent Cu and the metal, by 0.3 to 0.5 eV for each Cu atom in our tests against measurement. So it makes the real CuCl, CuBr and CuI unstable, and halides with less Cu too stable.", "Without a U, the gap in r²SCAN+rVV10 of a compound with moments on an open d shell can be several times too narrow.", "r²SCAN+rVV10 can choose the wrong magnetic order, or give one to a crystal that really has none."], "values": {"mean_charges_e": {"Cu": 1.12, "C": 0.67, "O": -1.25, "N": -1.3, "H": 0.15, "Cl": -0.65}, "charges_of_unlike_sites_e": {"C1": 0.0, "C2": 1.69, "C3": 0.47, "C4": 0.42, "C5": 1.05, "C6": 0.35, "C7": 0.74, "N1": -1.29, "N2": -1.35, "N3": -1.27, "H1": 0.05, "H2": 0.04, "H3": 0.13, "H4": 0.15, "H5": 0.05, "H6": 0.55, "H7": 0.16, "H8": 0.08}, "mean_basin_volumes_Å3": {"Cu": 10.8, "C": 8.1, "O": 16.2, "N": 12.6, "H": 5.3, "Cl": 29.0}}, "structure": {"cell": {"a": 6.737, "b": 8.184, "c": 8.834, "alpha": 68.25, "beta": 73.52, "gamma": 71.2}, "sites": [["Cu", "2i", 0.2231, 0.4542, 0.0801], ["C", "2i", 0.1375, 0.224, 0.4584], ["C", "2i", 0.2259, 0.1103, 0.3417], ["C", "2i", 0.2422, 0.846, 0.8387], ["C", "2i", 0.2561, 0.9962, 0.8675], ["C", "2i", 0.2811, 0.7663, 0.0937], ["C", "2i", 0.2829, 0.3435, 0.437], ["C", "2i", 0.2958, 0.6426, 0.2573], ["O", "2i", 0.2487, 0.1954, 0.1834], ["O", "2i", 0.2738, 0.9432, 0.3958], ["N", "2i", 0.2582, 0.7046, 0.9805], ["N", "2i", 0.2798, 0.9436, 0.0279], ["N", "2i", 0.2759, 0.4844, 0.2787], ["H", "2i", -0.0186, 0.3098, 0.432], ["H", "2i", 0.1147, 0.1338, 0.5848], ["H", "2i", 0.223, 0.8323, 0.7271], ["H", "2i", 0.2536, 0.1335, 0.7896], ["H", "2i", 0.2334, 0.4037, 0.538], ["H", "2i", 0.2833, 0.0294, 0.0888], ["H", "2i", 0.3186, 0.6849, 0.353], ["H", "2i", 0.4476, 0.2624, 0.441], ["Cl", "2i", 0.2001, 0.4407, 0.8319]], "relaxed_in": "r²SCAN+rVV10", "starting_structure": "a measured one from the Crystallography Open Database"}, "ground_state": {"method": "r²SCAN+rVV10", "program": "our DFT code", "energy_above_hull_meV_per_atom": 210, "magnetic_order": "antiferromagnetic"}, "run_times": {"this_property": ["Our DFT code, r²SCAN+rVV10 single point with Bader charges (88 atoms, 60 k-points, spin-polarised): 4.8 min on 16 vCPUs (AMD EPYC)."]}}